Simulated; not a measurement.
{"property": "adsorption energy", "adsorbate": "ZrCl4", "adsorbate_name": "zirconium tetrachloride", "adsorbate_formula": "Cl4Zr", "surface": "a free monolayer of h-BN", "series": ["Adsorption of compounds of Zr on a free monolayer of h-BN, changing the ligands", "Adsorption of the compounds MCl4 on a free monolayer of h-BN, changing the central atom M", "Adsorption of ZrCl4 on layered materials, changing the material"], "definition": "The energy of the slab with one adsorbate, less those of the relaxed clean slab and the free adsorbate, so that a negative one means binding. It has no zero-point, thermal or spin–orbit term.", "method": "Plane-wave PAW DFT, with a dipole correction and Gaussian smearing of 0.01 eV, extrapolated to none. r²SCAN+rVV10 relaxed the slabs at a cutoff of 570 eV with the Γ point. rev-vdW-DF2, RPBE-D3, HSE06-D3 and ωB97M-V are self-consistent single points on those structures, at 510 eV (570 for ωB97M-V). D3 is the dftd3 library's, with zero damping for RPBE and Becke–Johnson damping for HSE06. The free adsorbate is in a box, at Γ. The DFT code's cutoffs are the middle of a smooth edge, and its single points have its search for lower electronic states. The slab's runs have no spin, and that with the adsorbate was tested for a magnetic state.", "slab": "The sheet has the bulk crystal's lattice, and one atom is held so that it can't drift. Its cell has 25 B and 25 N, and one adsorbate on one side, which is 0.74 per nm².", "search": "The learned potential PET-MAD with D3 and another learned potential proposed poses from 208 starts and 48 further moves. DFT took a few steps in 10 trials, and went on to relax 4. The search was for the whole molecule, and didn't look for its reactions, whose products may lie much lower. Starts were put in contact, so a barrier may lie between the gas and a structure here.", "known_errors": "Against 9 measured energies of hydrocarbons, N₂ and CO on graphite or graphene, r²SCAN+rVV10 passed our check. It missed them by 0.01 eV on average (3% of their mean), and changes between like cases by 0.02 eV (7%). The other methods' errors in the energies were 6% in rev-vdW-DF2 and 6% in RPBE-D3. None of those adsorbates had Cl or Zr, so this case counts as unchecked. In 76 adsorptions of molecules on silicon and, less often, its oxide and nitride, mostly weak ones, the mean differences from our values corrected to CCSD(T) were 8% (0.05 eV) for r²SCAN+rVV10, 10% for rev-vdW-DF2, 12% for ωB97M-V, 15% for RPBE-D3 and 17% for HSE06-D3. In 70 random cases, two searches that were at least as thorough as this one differed by over 0.05 eV in five (by up to 1.2 eV, or about 50%), and in a sixth only one of them found a minimum with the molecule whole. So a lower structure is missed in a few per cent or more. In 25 cases, 1.3 to 2 times the area moved the energy by 0.02 eV on average (1%), and 0.19 at most. In 27 cases on nine crystalline faces, a slab half as thick again moved it by 0.01 eV on average (1%) and 0.08 at most, but on rutile TiO₂(110) the thickness moved it by up to 0.3 eV (12%).", "adsorption_energy_eV": {"r²SCAN+rVV10": -0.41, "rev-vdW-DF2": -0.38, "RPBE-D3": -0.4, "HSE06-D3": -0.53, "ωB97M-V": -0.49}, "agreement": "The 5 functionals agree on the sign. They span 0.15 eV, or 37% of r²SCAN+rVV10's value.", "in_r²SCAN+rVV10": {"geometry": {"about": "A bond here is a distance within 0.4 Å of the sum of two covalent radii, or 0.3 Å with H.", "binding": "No atom of it is within bonding distance of the surface, and it has no ordinary hydrogen bond.", "pair_that_comes_nearest_to_a_bond_ang": {"adsorbate Zr to surface N": 3.99}, "height_of_its_lowest_Cl_over_the_outermost_B_and_N_ang": 3.31, "its_most_changed_bonds_free_and_adsorbed_ang": {"Zr–Cl": [[2.323, 2.326], [2.323, 2.326], [2.324, 2.326], [2.323, 2.321]]}, "largest_move_in_the_slab_but_for_H_ang": {"N": 0.06}, "shortest_distance_to_its_periodic_images_ang": 8.67}, "parts_of_the_energy_eV": {"straining_the_slab": 0.01, "straining_the_adsorbate": 0.01, "joining_the_two_in_those_shapes": -0.43}, "rVV10's_term_within_the_whole_eV": -0.28, "bader_charges_e": {"net_on_the_adsorbate's_atoms": 0.0}, "dipole_of_the_free_adsorbate_debye": 0.01, "shift_of_the_vacuum_level_on_adsorption_eV": 0.06, "vibrations": {"about": "Harmonic and unscaled. The slab is fixed. Modes against the surface are rough, and those under 100 cm⁻¹ aren't listed.", "free_per_cm": [425, 423, 422, 373, 105, 104, 104], "adsorbed_per_cm": [423, 419, 419, 372, 111, 111, 108], "change_of_zero_point_energy_on_adsorption_eV": 0.01}, "structure": {"about": "In Å, from the slab's nearest atom, with z along the outward normal.", "cell_ang": [[12.503, 0.0, 0.0], [-6.251, 10.828, 0.0], [0.0, 0.0, 21.0]], "adsorbate": ["Zr 1.27 -0.75 4.01", "Cl 1.29 -2.96 3.29", "Cl 1.28 -0.76 6.33", "Cl 3.17 0.38 3.29", "Cl -0.66 0.34 3.32"], "nearest_atoms_of_the_slab": ["B 0.00 0.00 0.00", "B 2.50 0.00 -0.02", "B 1.25 -2.17 -0.02", "N -1.25 -0.72 -0.02", "N 2.50 -2.89 -0.04", "N 2.50 1.44 -0.03", "N 3.75 -0.72 -0.04", "N 0.00 -2.89 -0.03", "N 0.00 1.44 -0.02", "B 2.50 -4.33 -0.03", "B 3.75 2.16 -0.03", "B 5.00 0.00 -0.03", "B -2.50 0.00 -0.01", "B 0.00 -4.33 -0.03", "B -1.25 2.16 -0.01"]}}, "orbital_levels_from_the_vacuum_eV": {"about": "A thin slab's edges differ from a thick crystal's, and may be those of either face. An empty level within 1.2 eV of the vacuum is left out.", "r²SCAN+rVV10": {"clean_slab_over_the_whole_zone": {"highest_filled": -6.03}, "free_adsorbate": {"highest_filled": -8.67, "lowest_empty": -3.37}, "clean_slab_on_the_mesh": {"highest_filled": -6.44}, "with_the_adsorbate_on_the_mesh": {"highest_filled": -6.5, "lowest_empty": -3.41, "shares_of_those_on_the_adsorbate": [0.0, 0.99]}}, "HSE06": {"clean_slab_over_the_whole_zone": {"highest_filled": -6.57}, "free_adsorbate": {"highest_filled": -9.3, "lowest_empty": -3.11}, "clean_slab_on_the_mesh": {"highest_filled": -7.0}, "with_the_adsorbate_on_the_mesh": {"highest_filled": -7.08, "lowest_empty": -3.12, "shares_of_those_on_the_adsorbate": [0.0, 0.99]}}}, "runs_below": "They are those on the slab with its adsorbate, and any that ran out of memory. The references' had like inputs, and are left out with their warnings. The first steps were stopped after six on purpose, which the DFT code can call a failure.", "run_times": ["relaxations with a learned potential, and not DFT (55 atoms): 14 s on one shared H100.", "search for poses with the learned potential PET-MAD-S 1.6.0 and D3 (55 atoms): 451 s on 16 vCPUs (AMD EPYC).", "r²SCAN+rVV10 first steps from several poses in the DFT code, 3 runs (55 atoms): 96 to 203 s each on 8 vCPUs (AMD EPYC).", "r²SCAN+rVV10 relaxation, 4 runs (55 atoms): 26 to 29 s each on 8 vCPUs (AMD EPYC, Intel Xeon).", "r²SCAN+rVV10 forces at displaced structures, for vibrations, in the DFT code (55 atoms): 449 s on 8 vCPUs (AMD EPYC).", "r²SCAN+rVV10 single point, 2 runs (55 atoms): 94 to 97 s each on 8 vCPUs (AMD EPYC).", "rev-vdW-DF2 and RPBE single points (55 atoms): 25 s on 8 vCPUs (AMD EPYC).", "HSE06 single point (55 atoms): 12 s on one H200.", "ωB97M-V single point (55 atoms): 13 s on one H200."]}